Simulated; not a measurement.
{"formula": "Cs5P5Se12", "space_group": "P-4", "property": "the gap and the moments in HISS, a hybrid with two range separations", "method": {"name": "a middle-range hybrid, starting from the crystal as relaxed in r²SCAN+rVV10", "program": "dft", "run_in": "HISS", "in_general": "HISS has exact exchange only at middle range (Lucero et al., 2012). Spin–orbit coupling and zero-point motion are left out. Allowing for those, in our tests it usually beat HSE06 in main-group semiconductors above 1.5 eV (tetrahedral ones mostly within 0.3), copper and silver halides, and wide-gap ionic crystals, though there it stays too narrow. Narrower gaps were too wide, and transition-metal oxides' by up to 3 eV. The DFT code gives the levels and the moments, and our own scripts find the band edges among them.", "caveats": ["The authors of HISS fitted its three parameters partly to the band gaps of a small set of solids, and this crystal may have been among them."]}, "notes": ["The DFT code calculated the crystal as relaxed in r²SCAN+rVV10, with no atom moved, in HISS, which has exact exchange only at middle range, on PBE: at most 36%, where two electrons are 0.8 Å apart, and none where they meet or are far apart."], "values": {"band_gap_by_HISS_in_eV": 2.51, "excess_of_the_least_direct_gap_over_the_band_gap_by_HISS_in_eV": 0.21}, "structure": {"cell": {"a": 13.877, "c": 7.524}, "sites": [["Cs", "2e", 0, 0, 0.2478], ["Cs", "4h", 0.0334, 0.3239, 0.2541], ["Cs", "4h", 0.3141, 0.3455, 0.7299], ["P", "2g", 0, 0.5, 0.7555], ["P", "4h", 0.1132, 0.7444, 0.7469], ["P", "4h", 0.2016, 0.6066, 0.7328], ["Se", "4h", 0.0352, 0.314, 0.7487], ["Se", "4h", 0.1301, 0.5209, 0.9577], ["Se", "4h", 0.1487, 0.8231, 0.5071], ["Se", "4h", 0.151, 0.816, 0.9925], ["Se", "4h", 0.1629, 0.5335, 0.4888], ["Se", "4h", 0.3508, 0.6292, 0.782]], "relaxed_in": "r²SCAN+rVV10", "starting_structure": "a measured one from the Crystallography Open Database"}, "notes_on_the_results": {"notes": ["Band gap (HISS): 2.51 eV, indirect, from Γ to M. The least direct gap is 2.73 eV, at Γ. r²SCAN+rVV10's own gap is 1.72 eV, and its least direct gap is 1.86 eV."]}, "run_times": {"this_calculation": ["HISS single point with band energies (44 atoms, 4 k-points, bands at 4 k-points): 15 min on 32 vCPUs (AMD EPYC)."]}}